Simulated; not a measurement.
{"formula": "BaPtV2O8", "space_group": "C2/m", "property": "dielectric response", "method": {"name": "r²SCAN perturbation theory, at 0 K", "program": "dft", "known_error": "In our tests against measurements, in r²SCAN, electronic permittivities under 5, in transition metals' compounds, were typically 10% off (4 crystals), and static ones under 20 were 4% off (85, mostly measured at room temperature)."}, "notes": ["The indices and the reflectance, at normal incidence, hold well below the gap and above the vibrations, and the polarisability is by Clausius and Mossotti's relation. A single permittivity is a mean over directions, and the single index and the reflectance follow from the mean electronic permittivity. The principal indices are listed lowest first, and the birefringence is their spread.", "Tensors have x along a and y in the plane of a and b, and a Born tensor is that of the atom at its site's listed position, with a row for each direction of the field. An element's sites are numbered in the structure's order.", "The listed frequencies are harmonic, at Γ and transverse, with each degenerate set given once. Stability away from Γ wasn't calculated.", "The values leave out spin–orbit coupling.", "The remaining notes are on the crystal's structure and ground state.", "In our tests on thirteen oxides of pentavalent V, the gap in r²SCAN was from 13% narrower than the measured one to 30% wider, and more often wider."], "caution": "Some of these results are doubtful; see the notes after them.", "values": {"static_permittivity": 10.6, "electronic_permittivity": 4.54, "ionic_permittivity": 6.08, "refractive_index": 2.13, "principal_refractive_indices": [1.99, 2.169, 2.228], "birefringence": 0.239, "reflectance_below_the_gap": 0.131, "electronic_polarisability_Å3_per_formula_unit": 23.5, "static_permittivity_tensor": [[9.82, 0, -0.13], [0, 14.6, 0], [-0.13, 0, 7.41]], "electronic_permittivity_tensor": [[4.7, 0, 0.04], [0, 4.96, 0], [0.04, 0, 3.96]], "born_charges_e": [{"site": "Ba", "mean": 2.92, "tensor": [[2.36, 0, 0.22], [0, 2.5, 0], [-0.49, 0, 3.92]]}, {"site": "Pt", "mean": 3.08, "tensor": [[3.07, 0, -1.05], [0, 3.78, 0], [0.28, 0, 2.4]]}, {"site": "V", "mean": 4.2, "tensor": [[4.06, 0, 0.92], [0, 5.08, 0], [-0.44, 0, 3.45]]}, {"site": "O1", "mean": -1.49, "tensor": [[-2.87, 0, -1.92], [0, -0.37, 0], [-1.16, 0, -1.24]]}, {"site": "O2", "mean": -1.71, "tensor": [[-1.2, 0, 0.5], [0, -0.93, 0], [1.09, 0, -3.0]]}, {"site": "O3", "mean": -2.0, "tensor": [[-1.35, -1.58, 0.46], [-1.56, -3.46, 0.65], [0.31, 0.6, -1.19]]}], "infrared_active_frequencies_cm-1": [54, 61, 138, 173, 176, 235, 264, 287, 330, 345, 382, 435, 484, 517, 715, 764, 858, 908], "permittivity_that_each_adds": [2.2, 0.98, 0.76, 0.03, 0.14, 0.11, 0.02, 0.13, 0.0, 0.02, 0.0, 0.03, 0.0, 0.03, 0.84, 0.4, 0.3, 0.09], "other_optical_frequencies_cm-1": [114, 129, 171, 181, 248, 314, 347, 384, 396, 464, 495, 822, 843, 936, 969], "highest_polar_longitudinal_frequency_cm-1": 958}, "structure": {"cell": {"a": 8.523, "b": 5.591, "c": 7.656, "beta": 94.34}, "sites": [["Ba", "2a", 0, 0, 0], ["Pt", "2c", 0, 0, 0.5], ["V", "4i", 0.3744, 0, 0.702], ["O", "4i", 0.2293, 0, 0.5388], ["O", "4i", 0.3129, 0, 0.902], ["O", "8j", 0.009, 0.2422, 0.3107]], "relaxed_in": "r²SCAN", "starting_structure": "a calculated one, made by putting other elements into a structure from the Materials Project or the Crystallography Open Database and relaxing it with the learned potential PET-OMat"}, "ground_state": {"method": "r²SCAN", "program": "dft", "energy_above_hull_meV_per_atom": 0, "magnetic_order": "none"}, "notes_on_the_results": {"notes": ["The k-mesh may be coarse for the vibrations. It wasn't refined further, since a small error in their forces would change the static permittivity by under 4%.", "Of the 6.08 that the ions add to the mean permittivity, 2.20 comes from the vibration at 54 cm⁻¹ (kinetic energy 70% Ba, 16% O and 10% Pt), 0.98 from that at 61 cm⁻¹ (74% Ba and 15% Pt) and 0.84 from that at 715 cm⁻¹ (74% O and 26% V). The polar vibrations' mean frequency, weighted by what each adds and taken over inverse squares, is 75 cm⁻¹.", "The lowest optical vibration's kinetic energy is 70% Ba, 16% O and 10% Pt, and the highest one's 75% O and 25% V.", "The structure's symmetry forbids piezoelectricity."]}, "run_times": {"this_property": ["r²SCAN DFPT Γ-point phonons, permittivity and Born charges with their ground state (12 atoms, 96 k-points, further k-points of its own for the field's response): 34 s on 16 vCPUs (AMD EPYC)."]}}